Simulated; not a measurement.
{"material": "amorphous SiO₂/largely crystalline HfO₂ with an oxide layer of 50% Tm and 50% Y", "family": "dipole layers between amorphous silica and largely crystalline hafnia", "design": {"dopant": "Y", "codopant": "Tm", "share": 50}, "added_cations_1e14_per_cm2": {"Tm": 3.63, "Y": 3.63}, "method": "Learned potentials made this structure. NEP89 quenched the two films, and PET-MAD relaxed them, and then, with every mass set to 25 u, melted the middle of the stack at 5000 K, held it at 3200 K for 4.5 ps, cooled it to 1400 K in 9 ps and then to 100 K, and relaxed it. r²SCAN in our DFT code at 500 eV (PAW, Γ point, dipole correction) then relaxed it for up to 12 steps, towards 0.12 eV/Å. Atoms tagged 0 stayed where the potentials put them, and those tagged 2 moved as one body. The undoped stacks' and crystalline oxides' values were calculated beforehand in our DFT code, with the same PAW files. A threshold shift is the vacuum step of a blank, which is the same stack with a layer of HfO₂, less this stack's. The learned potential is poor for open 4f shells, so it melted Lu in place of Tm, and only the DFT relaxation tells the two apart. There Tm is trivalent, with its 4f electrons held in the core, so their levels are left out of the gap.", "check_against_measurements": "This method missed its check: for six elements, differences between mean shifts were 0.32 V off, where 0.25 was allowed and predicting no change gives 0.44. That supports a large change's direction, and not its size. The other quantities are unchecked. No measured shift was compared for Tm. Measured with Y alone, in other stacks: −0.14 V for 0.1 nm of its oxide, and −0.22 V for 0.7 nm (Zheng et al., IEEE Transactions on Electron Devices, 2022).", "limits": "There is no silicon channel, gate metal or fixed charge, and the layer was put at the interface by hand. The potentials have no explicit long-range electrostatics. PET-MAD's energies favour large dipoles more than r²SCAN's do, so it probably exaggerates differences between layers. The slab's free faces can set its gap. The melt's height is fixed by an assumed volume for each oxide, which the added thickness mostly repeats.", "note": "This is one small glass. Its step scatters from glass to glass by 0.6 to 1.2 V, depending on the layer, so only the mean of many is a prediction. A state's shares are as our DFT code divides it among the atoms, and another division would give other shares.", "caution": "Some of these results are doubtful; see the notes after them.", "zero_of_the_shifts": "The blank only adds HfO₂ to HfO₂, which should shift nothing, yet its vacuum step lies 0.26 ± 0.05 V from that of the stack with no layer, for an unknown cause. So the zero of these shifts is unsure by about that much, and those from the blank were mostly more negative than the measured ones.", "threshold_shift_of_all_cells_V": {"mean": -0.305, "standard_error": 0.077, "cells": 127, "mean_from_the_stack_with_no_layer": -0.043}, "r2SCAN": {"vacuum_step_hafnia_less_silica_eV": -1.6, "slab_gap_eV": 3.506, "highest_filled_state_shares": {"Si": 0.0, "O": 0.93, "Hf": 0.02, "Y": 0.01, "Tm": 0.03}, "lowest_empty_state_shares": {"Si": 0.0, "O": 0.4, "Hf": 0.6, "Y": 0.0, "Tm": 0.0}, "threshold_shift_V": -0.317, "largest_force_left_eV_per_angstrom": 0.106, "dopants": {"Tm": {"effective_coordination_number": 5.4, "oxygen_bond_angstrom": 2.246, "share_of_its_oxygens_on_Si": 0.48, "share_of_its_oxygens_on_Hf": 0.48}, "Y": {"effective_coordination_number": 5.6, "oxygen_bond_angstrom": 2.293, "share_of_its_oxygens_on_Si": 0.3, "share_of_its_oxygens_on_Hf": 0.6}}, "Si_O_Si_bridges": 43, "oxygens_on_one_Si": 10, "O_O_bonds": 0}, "structure_from_the_learned_potentials": {"cell_angstrom": [10.5, 10.5, 29.0], "elements": "Si Si O O Si O Si O O O O O Si O O O Si O O O O Si O O Si O O O O O Si O O O O O O Si O O Si O O O Si O O O O O O Si O Si O O O Si O Si Si O Si Si Si Si Si O Si O Si O O O O Hf O Hf O O Hf O O Hf Hf Hf O Hf Hf O Hf O O O O O O O O Hf Hf O O O Hf Hf O Hf O O O O O Hf O O Hf Hf O O O Hf O O O O O Hf O O O Hf Hf O O O O Hf Hf Hf O O O O O O O Y O Y O Tm O O O Y O Tm O O O Tm Y Tm", "tags": "11101100101010010100111100111001100011101110011100100000011110100000011022212222111112112111122221212221221222112112221111211121112221221121212111111111111111111111", "positions_angstrom": [[10.123, 5.57, 10.63], [0.868, 7.816, 14.763], [9.805, 7.055, 9.888], [8.092, 8.083, 7.609], [0.231, 2.945, 8.927], [9.771, 0.215, 15.891], [3.524, 4.917, 7.635], [3.116, 3.634, 6.69], [1.674, 9.969, 9.959], [4.098, 6.416, 5.143], [4.246, 3.531, 11.262], [0.769, 2.7, 5.714], [0.964, 9.589, 11.382], [2.774, 8.664, 6.113], [2.64, 6.227, 7.276], [7.614, 1.112, 9.487], [5.498, 5.743, 5.775], [0.278, 5.978, 12.011], [1.29, 6.825, 5.187], [4.812, 10.078, 5.707], [3.998, 8.736, 10.348], [4.326, 4.996, 10.527], [9.914, 8.107, 14.105], [3.736, 0.858, 10.637], [6.309, 0.128, 5.901], [5.06, 5.32, 7.282], [6.936, 7.461, 11.803], [3.649, 6.237, 11.37], [3.418, 4.732, 9.216], [6.863, 2.955, 7.344], [2.055, 2.389, 6.67], [5.229, 2.223, 9.125], [4.5, 8.053, 12.966], [10.346, 6.828, 7.528], [1.585, 2.335, 8.228], [8.13, 5.674, 8.622], [0.803, 0.537, 12.282], [7.575, 1.938, 10.877], [6.113, 1.741, 11.569], [6.619, 6.899, 5.719], [10.34, 1.79, 11.694], [10.428, 1.872, 10.074], [8.539, 5.394, 11.15], [3.594, 10.123, 8.142], [2.75, 7.057, 5.882], [7.596, 3.412, 10.149], [5.876, 5.36, 10.176], [6.029, 10.158, 16.48], [6.418, 1.572, 5.142], [9.166, 7.465, 5.287], [8.724, 1.541, 11.927], [3.431, 10.082, 6.536], [10.021, 4.987, 5.777], [7.791, 7.989, 6.002], [2.642, 0.963, 6.172], [6.151, 4.342, 5.168], [6.517, 0.387, 7.486], [3.523, 7.872, 11.641], [2.042, 8.472, 11.997], [3.274, 10.076, 9.725], [4.781, 2.089, 10.691], [9.66, 3.036, 7.697], [7.444, 5.01, 9.986], [9.029, 7.041, 8.449], [10.364, 6.546, 5.917], [6.956, 3.012, 5.711], [6.589, 1.735, 8.372], [8.534, 3.008, 5.315], [9.867, 3.431, 6.122], [0.251, 4.435, 9.65], [6.145, 7.675, 13.157], [7.341, 9.453, 5.449], [6.017, 7.433, 23.852], [8.409, 9.182, 21.845], [3.209, 0.432, 23.799], [5.53, 0.461, 18.206], [5.688, 2.183, 22.041], [9.826, 0.429, 22.33], [6.016, 0.433, 23.852], [3.159, 9.183, 21.842], [8.31, 5.686, 19.768], [7.024, 8.693, 14.026], [1.838, 3.935, 20.199], [2.974, 2.273, 19.643], [2.88, 2.598, 16.039], [7.16, 9.182, 23.429], [9.643, 7.38, 20.191], [7.342, 5.718, 15.478], [4.575, 7.432, 22.325], [4.412, 3.836, 20.14], [0.15, 7.361, 18.175], [2.003, 3.024, 17.907], [9.227, 8.98, 17.997], [5.688, 5.682, 22.04], [3.159, 2.184, 21.843], [0.767, 0.429, 23.855], [3.159, 5.686, 21.843], [0.513, 7.521, 16.318], [8.457, 3.933, 23.804], [5.704, 3.783, 18.249], [1.912, 5.68, 23.43], [6.016, 3.934, 23.854], [0.437, 9.181, 22.042], [6.514, 9.58, 19.179], [7.162, 5.682, 23.43], [1.912, 2.18, 23.43], [9.544, 5.543, 18.156], [7.161, 2.181, 23.43], [0.767, 3.93, 23.858], [3.207, 3.932, 23.798], [3.934, 7.501, 20.065], [1.306, 8.825, 18.817], [8.408, 2.183, 21.846], [8.259, 8.981, 19.749], [1.929, 0.541, 16.68], [3.208, 7.433, 23.801], [9.824, 7.43, 22.33], [4.576, 3.933, 22.326], [6.919, 1.886, 18.492], [8.966, 5.281, 14.567], [3.383, 1.17, 14.75], [3.242, 5.578, 19.715], [0.436, 5.68, 22.043], [7.316, 7.309, 16.611], [4.686, 5.556, 18.283], [1.617, 5.937, 18.585], [0.436, 2.181, 22.045], [2.917, 9.471, 19.734], [3.753, 4.279, 15.571], [4.362, 2.212, 17.875], [0.768, 7.43, 23.855], [1.913, 9.179, 23.429], [9.824, 3.93, 22.331], [4.333, 0.578, 20.142], [8.458, 7.433, 23.805], [8.458, 0.431, 23.803], [1.757, 0.693, 19.656], [8.468, 2.27, 19.675], [4.576, 0.434, 22.327], [0.508, 4.079, 18.687], [5.687, 9.183, 22.039], [9.883, 2.355, 18.289], [8.408, 5.684, 21.845], [7.148, 4.077, 19.629], [9.961, 9.15, 11.314], [7.094, 7.176, 19.526], [4.238, 7.588, 16.104], [5.453, 7.664, 17.957], [0.286, 3.096, 12.434], [8.092, 9.293, 15.811], [5.963, 6.241, 14.043], [9.027, 7.59, 12.254], [1.13, 2.887, 15.142], [9.633, 3.958, 20.265], [9.195, 0.378, 20.089], [3.652, 9.737, 15.762], [6.711, 4.306, 16.661], [0.945, 0.696, 14.704], [1.708, 6.463, 14.315], [1.815, 9.133, 14.658], [3.988, 9.509, 18.047], [3.811, 6.148, 14.753], [0.376, 4.624, 13.906], [0.24, 0.301, 17.907]]}, "structure_after_r2SCAN": {"cell_angstrom": [10.5, 10.5, 29.0], "elements": "Si Si O O Si O Si O O O O O Si O O O Si O O O O Si O O Si O O O O O Si O O O O O O Si O O Si O O O Si O O O O O O Si O Si O O O Si O Si Si O Si Si Si Si Si O Si O Si O O O O Hf O Hf O O Hf O O Hf Hf Hf O Hf Hf O Hf O O O O O O O O Hf Hf O O O Hf Hf O Hf O O O O O Hf O O Hf Hf O O O Hf O O O O O Hf O O O Hf Hf O O O O Hf Hf Hf O O O O O O O Y O Y O Tm O O O Y O Tm O O O Tm Y Tm", "tags": "11101100101010010100111100111001100011101110011100100000011110100000011022212222111112112111122221212221221222112112221111211121112221221121212111111111111111111111", "positions_angstrom": [[10.172, 5.67, 10.58], [1.059, 8.273, 14.782], [9.819, 7.125, 9.862], [8.092, 8.083, 7.609], [0.253, 3.014, 8.926], [10.059, 0.692, 15.842], [3.524, 4.917, 7.635], [3.116, 3.634, 6.69], [1.679, 9.955, 9.959], [4.098, 6.416, 5.143], [4.268, 3.556, 11.261], [0.769, 2.7, 5.714], [1.016, 9.59, 11.41], [2.774, 8.664, 6.113], [2.64, 6.227, 7.276], [7.646, 1.158, 9.477], [5.498, 5.743, 5.775], [0.421, 5.996, 11.937], [1.29, 6.825, 5.187], [4.812, 10.078, 5.707], [4.05, 8.774, 10.317], [4.362, 5.028, 10.532], [10.074, 8.573, 14.205], [3.716, 0.888, 10.632], [6.309, 0.128, 5.901], [5.06, 5.32, 7.282], [7.014, 7.489, 11.744], [3.724, 6.29, 11.383], [3.445, 4.761, 9.224], [6.863, 2.955, 7.344], [2.055, 2.389, 6.67], [5.238, 2.229, 9.129], [4.625, 8.192, 12.917], [10.346, 6.828, 7.528], [1.585, 2.335, 8.228], [8.13, 5.674, 8.622], [0.859, 0.56, 12.248], [7.578, 1.954, 10.884], [6.113, 1.72, 11.562], [6.619, 6.899, 5.719], [10.348, 1.81, 11.79], [10.495, 2.071, 10.2], [8.624, 5.416, 11.152], [3.594, 10.123, 8.142], [2.75, 7.057, 5.882], [7.602, 3.444, 10.223], [5.912, 5.382, 10.19], [6.411, 10.567, 16.467], [6.418, 1.572, 5.142], [9.166, 7.465, 5.287], [8.73, 1.544, 11.932], [3.431, 10.082, 6.536], [10.021, 4.987, 5.777], [7.791, 7.989, 6.002], [2.642, 0.963, 6.172], [6.151, 4.342, 5.168], [6.517, 0.387, 7.486], [3.61, 7.928, 11.626], [2.142, 8.524, 12.025], [3.275, 10.094, 9.72], [4.782, 2.103, 10.694], [9.66, 3.036, 7.697], [7.484, 5.038, 10.021], [9.029, 7.041, 8.449], [10.364, 6.546, 5.917], [6.956, 3.012, 5.711], [6.589, 1.735, 8.372], [8.534, 3.008, 5.315], [9.867, 3.431, 6.122], [0.287, 4.535, 9.577], [6.246, 7.754, 13.096], [7.341, 9.453, 5.449], [6.325, 8.002, 23.854], [8.717, 9.751, 21.847], [3.517, 1.001, 23.802], [5.878, 0.97, 18.133], [5.996, 2.752, 22.043], [10.134, 0.998, 22.332], [6.324, 1.002, 23.854], [3.468, 9.753, 21.845], [8.616, 6.246, 19.766], [7.338, 8.588, 13.982], [2.162, 4.49, 20.219], [3.305, 2.809, 19.654], [3.164, 3.043, 16.085], [7.468, 9.751, 23.432], [9.955, 7.947, 20.199], [7.524, 6.22, 15.408], [4.883, 8.002, 22.327], [4.738, 4.383, 20.13], [0.481, 7.91, 18.23], [2.308, 3.535, 17.942], [9.517, 9.504, 17.981], [5.996, 6.251, 22.042], [3.467, 2.753, 21.845], [1.075, 0.998, 23.858], [3.467, 6.255, 21.845], [0.827, 8.074, 16.372], [8.765, 4.503, 23.806], [6.004, 4.309, 18.196], [2.22, 6.249, 23.432], [6.324, 4.503, 23.856], [0.745, 9.75, 22.044], [6.804, 10.142, 19.216], [7.47, 6.251, 23.432], [2.22, 2.749, 23.432], [9.88, 6.095, 18.184], [7.469, 2.751, 23.433], [1.075, 4.5, 23.86], [3.516, 4.501, 23.8], [4.256, 8.062, 20.068], [1.622, 9.384, 18.848], [8.717, 2.753, 21.848], [8.56, 9.546, 19.744], [2.186, 1.046, 16.662], [3.517, 8.002, 23.803], [10.132, 7.999, 22.332], [4.884, 4.503, 22.328], [7.217, 2.427, 18.491], [9.098, 5.88, 14.302], [3.601, 1.644, 14.719], [3.589, 6.136, 19.711], [0.745, 6.25, 22.046], [7.604, 7.74, 16.622], [5.039, 6.112, 18.288], [1.955, 6.485, 18.598], [0.744, 2.75, 22.047], [3.25, 10.037, 19.734], [4.085, 4.734, 15.756], [4.671, 2.706, 17.858], [1.076, 7.999, 23.857], [2.221, 9.748, 23.431], [10.133, 4.499, 22.333], [4.652, 1.132, 20.145], [8.766, 8.002, 23.807], [8.766, 1.0, 23.805], [2.078, 1.244, 19.658], [8.766, 2.836, 19.662], [4.884, 1.003, 22.329], [0.841, 4.63, 18.725], [5.995, 9.752, 22.042], [10.183, 2.921, 18.293], [8.717, 6.254, 21.847], [7.462, 4.647, 19.558], [10.04, 9.084, 11.417], [7.418, 7.744, 19.522], [4.491, 8.094, 16.108], [5.783, 8.228, 17.931], [0.271, 2.916, 12.85], [8.469, 9.668, 15.718], [5.991, 6.403, 14.062], [9.065, 7.613, 12.501], [1.426, 3.432, 15.21], [9.938, 4.518, 20.274], [9.505, 0.941, 20.073], [3.812, 10.214, 15.774], [7.065, 4.788, 16.626], [1.188, 1.246, 14.591], [1.767, 6.83, 14.351], [2.04, 9.564, 14.603], [4.294, 10.067, 18.023], [3.907, 6.573, 14.885], [0.494, 4.902, 13.875], [0.505, 0.838, 17.902]]}, "notes_on_the_results": {"known_limit": "Where our DFT code holds a lanthanide's 4f shell in the core, it uses pslibrary's PAW files with an added f projector. That projector was set by agreement with VASP, so a repeat in VASP isn't wholly independent. "}, "run_times": ["melt and quench of 2 cells with the learned potential PET-MAD, 64 runs (164 atoms): 2,358 to 5,002 s each on 4 vCPUs (AMD EPYC, Intel Xeon).", "r²SCAN relaxation in our DFT code, 128 runs (164 atoms): 153 to 1,364 s each on 16 vCPUs (AMD EPYC, Intel Xeon).", "HSE06 single point in our DFT code, 4 runs (164 atoms): 832 to 1,126 s each on 16 vCPUs (AMD EPYC, Intel Xeon)."]}